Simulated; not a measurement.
{"formula": "Pd8Cu2Ga", "space_group": "C2/m", "property": "Bader charges", "method": {"name": "r²SCAN, with Bader's analysis of the density", "program": "our DFT code", "known_error": "In our tests on over 100 crystals, our DFT code's and VASP's mean charges of an element differed by 0.01 e in the median, and by about 0.3 e at most, in perchlorates, where our DFT code's match a calculation with all the electrons."}, "notes": ["A Bader charge is not an oxidation state: in a salt it's usually smaller, and in an alloy it also counts how the atoms share the space.", "Our own script averages the atoms' charges, and gives any maximum of the density on a bond between two like atoms of a non-metal or metalloid to those atoms.", "Electrons between the atoms, as in an electride, count as an atom's unless the density has a maximum there."], "values": {"mean_charges_e": {"Pd": -0.16, "Cu": 0.26, "Ga": 0.72}, "mean_basin_volumes_Å3": {"Pd": 15.3, "Cu": 11.3, "Ga": 11.6}}, "structure": {"cell": {"a": 13.682, "b": 3.916, "c": 6.098, "beta": 106.48}, "sites": [["Pd", "4i", 0.0956, 0, 0.4543], ["Pd", "4i", 0.18, 0, 0.9155], ["Pd", "4i", 0.3586, 0, 0.8066], ["Pd", "4i", 0.4543, 0, 0.2679], ["Cu", "4i", 0.274, 0, 0.363], ["Ga", "2a", 0, 0, 0]], "relaxed_in": "r²SCAN", "starting_structure": "a calculated one from the Alexandria database"}, "ground_state": {"method": "r²SCAN", "program": "our DFT code", "energy_above_hull_meV_per_atom": 25, "magnetic_order": "none"}, "run_times": {"this_property": ["Our DFT code, r²SCAN single point with Bader charges (11 atoms, 600 k-points): 26 s on 16 vCPUs (AMD EPYC)."]}}